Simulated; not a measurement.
{"formula": "Rh5IrPt4", "space_group": "P4/mmm", "property": "magnetic ground state among collinear orders", "method": {"name": "r²SCAN", "program": "dft", "known_error": "On metals with no moment on V to Ni or in an f shell in our tests, it told rightly whether a magnet has a net moment or is an antiferromagnet in 4 of 7, gave moments to 7 of 18 that have no magnetic order, and made weak magnets' moments several times too large. Its competing phases and elements may have used any of our builds. Put on one zero, their energies agreed within 0.13 meV per atom in nine of ten, but about one magnetic run in fifty ended in another state."}, "notes": ["The moments are spins alone, and a site's is that within a sphere whose radius is about 0.4 of its atom's shortest bond.", "A label such as Rh1 counts that element's sites, in the structure's order.", "The values with spin–orbit coupling rest on a further run, with no atom moved and the spins started along c. All the others leave it out.", "The polarisation is averaged over about 0.1 eV."], "caution": "Some of these results are doubtful; see the notes after them.", "values": {"magnetic_order": "ferrimagnetic", "kind_of_order_is_decided_in_this_method": false, "net_moment_μB_per_formula_unit": 1.48, "magnetisation_T": 0.12, "site_moments_μB": {"Rh1": -0.36, "Rh2": 0.61, "Rh3": 0.07, "Pt1": 0.07, "Pt2": 0.2}, "spin_polarisation_at_fermi_level_percent": 1, "with_spin_orbit": {"sizes_of_spin_moments_μB": {"Rh": 0.0, "Pt": 0.0}, "net_spin_moment_μB_per_formula_unit": 0.0}, "without_it_on_the_same_k_points": {"sizes_of_spin_moments_μB": {"Rh": {"from": 0.04, "to": 0.53}, "Pt": {"from": 0.02, "to": 0.18}}, "net_spin_moment_μB_per_formula_unit": 1.07}, "list_of_orders": [{"order": "spins opposed in all of the Pt1–Pt1 pairs at 3.90 Å and all of the Rh2–Rh2 pairs at 11.63 Å (0.6 μB on only 2/3 of the Rh and 0.2 μB on Pt)", "energy_meV_per_magnetic_atom": -1.9}, {"order": "the ground state's order (spins opposed in all of the Rh1–Rh2 pairs at 3.90 Å and none of the Rh2–Rh2 pairs at 11.63 Å)", "energy_meV_per_magnetic_atom": 0}, {"order": "spins opposed in all of the Rh1–Rh2 pairs at 3.90 Å and all of the Rh2–Rh2 pairs at 11.63 Å", "energy_meV_per_magnetic_atom": 0.3}]}, "structure": {"cell": {"a": 2.725, "c": 19.418}, "sites": [["Rh", "1a", 0, 0, 0], ["Rh", "2g", 0, 0, 0.2006], ["Rh", "2g", 0, 0, 0.4045], ["Ir", "1d", 0.5, 0.5, 0.5], ["Pt", "2h", 0.5, 0.5, 0.1003], ["Pt", "2h", 0.5, 0.5, 0.3015]], "relaxed_in": "r²SCAN", "starting_structure": "a calculated one from the Alexandria database"}, "ground_state": {"method": "r²SCAN", "program": "dft", "energy_above_hull_meV_per_atom": 8}, "notes_on_the_results": {"notes": ["By their coarse meshes of k-points, the list's energies can be several meV off.", "The magnetic order is undecided, since the lowest states are too close to rank with confidence. One of them has opposed spins and no net moment, and the values are for another. Spins are parallel out to 3.85 Å, and opposed in all of the Rh1–Rh2 pairs at 3.90 Å and in all at 4.75 Å. DFT often gives a metal weak moments that the real one lacks, so this one's may not be real.", "This is the lowest state found from 14 collinear starts. The list's distances and energies, per magnetic atom, are from rougher runs with fewer k-points, on the structure relaxed from parallel spins. With the two compared states relaxed and with the full k-points, none of them lies lower. Some spins of a parallel start turned over by themselves, so there is no relaxed parallel state to compare with. The list leaves out the state without moments, which lies at +5.5. The atoms that count as magnetic here are 3/5 of the Rh.", "The moments vanish in a run with spin–orbit coupling, so the magnetic order that is given may exist only without it."]}}